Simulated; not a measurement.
{"formula": "YAu11Ga", "space_group": "C2/m", "property": "Mössbauer parameters", "of": {"nucleus": "197Au"}, "method": {"name": "r²SCAN", "program": "dft", "known_error": "Those of linear gold(I) were 11 to 38% too small, and those of square-planar gold(III) up to 1.9 mm/s off, most of all where the measured one is near zero."}, "notes": ["Spin–orbit coupling is left out, which can move the gradients at and beside Au. In our tests it moved some heavy elements' by next to nothing, and Bi's in Bi₂Se₃ by over half.", "Where the asymmetry is near 1, the signs and Vzz's axis say little."], "structure": {"cell": {"a": 5.445, "b": 13.612, "c": 6.939, "beta": 108.8}, "sites": [["Y", "2a", 0, 0, 0], ["Au", "2c", 0, 0, 0.5], ["Au", "4e", 0.25, 0.25, 0], ["Au", "8j", 0.0722, 0.3969, 0.2151], ["Au", "8j", 0.1462, 0.1724, 0.3493], ["Ga", "2d", 0, 0.5, 0.5]], "relaxed_in": "r²SCAN", "starting_structure": "a calculated one from the Alexandria database"}, "values": {"sites": {"Au1": {"isomer_shift_mm_per_s": null, "quadrupole_splitting_mm_per_s": 1.42, "Vzz_1e21_V_per_m2": 11.8, "asymmetry": 0.96, "Vzz_axis": "at 51° to its shortest bond (to Ga)"}, "Au2": {"isomer_shift_mm_per_s": null, "quadrupole_splitting_mm_per_s": -1.82, "Vzz_1e21_V_per_m2": -15.4, "asymmetry": 0.83, "Vzz_axis": "at 25° to its shortest bond (to Au)"}, "Au3": {"isomer_shift_mm_per_s": null, "quadrupole_splitting_mm_per_s": -1.6, "Vzz_1e21_V_per_m2": -15.0, "asymmetry": 0.18, "Vzz_axis": "at 35° to its shortest bond (to Ga)"}, "Au4": {"isomer_shift_mm_per_s": null, "quadrupole_splitting_mm_per_s": -1.51, "Vzz_1e21_V_per_m2": -13.0, "asymmetry": 0.75, "Vzz_axis": "towards a neighbouring Au"}}}, "ground_state": {"method": "r²SCAN", "program": "dft", "energy_above_hull_meV_per_atom": 59, "magnetic_order": "none"}, "notes_on_the_results": {"notes": ["The parameters are for atoms at rest. Velocities are for the γ ray of 77.3 keV. The splitting has the sign of eQVzz, for the ground level's tabulated quadrupole moment Q of +547 mb (Stone, IAEA, INDC(NDS)-0833, 2021). A site's number counts its element's sites in the structure's order.", "At Au1 the isomer shift comes out as +0.52 mm/s.", "At Au2 the isomer shift comes out as +0.18 mm/s.", "At Au3 the isomer shift comes out as +0.94 mm/s.", "At Au4 the isomer shift comes out as +0.44 mm/s.", "By Löwdin's projections in the DFT code, Au2's d orbitals hold 9.73 electrons, and dxy + dx²−y² − (dxz + dyz)/2 − dz² is +0.02, with z along the axis of Vzz; Au3's d orbitals hold 9.71 electrons, and dxy + dx²−y² − (dxz + dyz)/2 − dz² is +0.04, with z along the axis of Vzz; Au4's d orbitals hold 9.77 electrons, and dxy + dx²−y² − (dxz + dyz)/2 − dz² is +0.01, with z along the axis of Vzz. These counts move charge from anions to cations, so they compare only between sites with like neighbours, and to about 0.03 electron. A positive imbalance makes Vzz more positive, but uneven p orbitals, which aren't counted, often outweigh it.", "The isomer shift is against a source in Pt, from the density at the nucleus by a straight line that is fitted to the measured shifts of 12 sites. It misses those by nearly a fifth of their range, so the shift isn't given as a value."]}, "run_times": {"this_property": ["r²SCAN single point with electric field gradients (13 atoms, 864 k-points): 1.7 min on 16 vCPUs (Intel Xeon).", "r²SCAN single point with electric field gradients on a coarser k-mesh as a check (13 atoms, 420 k-points): 63 s on 4 vCPUs (Intel Xeon).", "r²SCAN single point (13 atoms, 420 k-points): 38 s on 16 vCPUs (Intel Xeon).", "Together these used 42 vCPU-minutes."]}}